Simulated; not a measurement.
{"formula": "Na5Hf2F13", "space_group": "C2/m", "property": "point defect", "of": {"defect": "interstitial Hf"}, "method": {"name": "r²SCAN supercell at one k-point, searched from several starting structures in PBEsol, corrected for its size, and set against HSE06's band edges", "program": "VASP 6.6.1, with our DFT code for the band edges and the permittivity, and pydefect 0.10.1 for the correction"}, "notes": ["Charges from +4 to −2 were calculated, in a supercell of 60 atoms whose images lie 9.9 Å apart. There, at one mean-value k-point, away from Γ, VASP relaxed 15 defect structures with PBEsol, and then, with r²SCAN, the best at each charge that the defect held. A relaxation stops, often at its first step in the second functional, once it is predicted to gain under 4 meV more in the first or 8 meV in the second, and that gain is counted. One that runs out of steps may have up to 50 meV left. The size correction (after Kumagai and Oba) uses a static permittivity of 5.8 to 6.8 by axis.", "Each charge's spin was chosen at a k-point that splits degenerate levels, and in PBEsol unless another came close there, so a higher one may be the true one. Only its likeliest places were calculated, so a lower one may have been missed. Only the nearest neighbours are listed, so longer bonds may be left out.", "The remaining notes are on the crystal's structure and ground state.", "The gap of a halide in r²SCAN is typically 25 to 35% too narrow, by our tests."], "caution": "Some of these results are doubtful; see the notes after them.", "values": {"stable_charges": null, "transition_levels": null, "formation_energy_with_fermi_level_at_valence_band_top_eV": null, "formation_energy_with_fermi_level_in_mid_gap_eV": null}, "structure": {"cell": {"a": 11.526, "b": 5.476, "c": 8.376, "beta": 97.25}, "sites": [["Na", "2a", 0, 0, 0], ["Na", "4i", 0.164, 0, 0.4278], ["Na", "4i", 0.2777, 0, 0.8456], ["Hf", "4i", 0.4268, 0, 0.2558], ["F", "2d", 0, 0.5, 0.5], ["F", "8j", 0.0619, 0.2618, 0.2498], ["F", "8j", 0.1337, 0.2741, 0.9303], ["F", "8j", 0.1814, 0.2624, 0.6429]], "relaxed_in": "r²SCAN", "starting_structure": "a measured one from the Crystallography Open Database"}, "ground_state": {"method": "r²SCAN", "program": "our DFT code", "energy_above_hull_meV_per_atom": 0, "magnetic_order": "none"}, "notes_on_the_results": {"notes": ["The band edges are HSE06's, by our DFT code, 9.0 eV apart. Aligned by the mean electrostatic potential, HSE06's valence-band top lies 1.06 eV below r²SCAN's, and its conduction-band bottom 0.36 eV above r²SCAN's, whose gap is 7.60 eV with the supercell's settings. These values leave out spin–orbit coupling, which hardly changes the ground state's gap. Unless it is said below, a deep level stays put while those edges move, so its depth changes by that edge's shift.", "The defect's levels aren't settled, since at a charge of +4, +1 and −2 the whole cell rearranged. Started from the same rearrangement, the perfect supercell gains nothing that matters in PBEsol, so the rearrangement is the defect's own, and reaches too far for this cell.", "The study goes on without counting those runs of the defect, so none of the numbers below is settled. That leaves no calculated state at a charge of +4 and −2, though one there may be stable. It may lie far lower, so any formation energy below may be far too high, and any charge beyond those that were calculated is a guess. As the Fermi level rises through the gap, the defect's charge goes from +3 to +2, then 0, then −1. (+3/+2) lies 5.72 eV above the valence-band top and 3.30 eV below the conduction-band bottom. (+2/0) lies 7.13 eV above the valence-band top and 1.89 eV below the conduction-band bottom. It takes more than one electron at once, but there the charge +1 lies 0.02 eV higher, so near that a negative U isn't shown. (0/−1) lies 8.30 eV above the valence-band top and 0.72 eV below the conduction-band bottom.", "At a charge of +3, with one unpaired electron and 90% of the atoms' spin on two Hf, it has 8 F at 2.11 to 2.28 Å, and 2 Na atoms have moved 0.7 to 0.9 Å away from it. At a charge of +2, it has 8 F at 2.20 to 2.27 Å and 1 Hf at 2.67 Å. At a charge of 0, it has 6 F at 2.14 to 2.39 Å, and 2 F atoms have moved 0.8 to 1.0 Å off their sites. At a charge of −1, with one unpaired electron and 68% of the atoms' spin on two Hf, it has 5 F at 2.18 to 2.31 Å, and 2 F atoms have moved 1.0 Å off their sites.", "Formation energy, not settled: −0.60 eV with the Fermi level in mid-gap (−14.14 eV at the valence-band top and 5.12 eV at the conduction-band bottom), under the conditions of growth that favour the defect most, with a chemical potential, counted from the element at 0 K, of 0.00 eV for Hf, in equilibrium with elemental Hf. Under the conditions that favour it least, it costs 16.94 eV more. Where the energy is below zero, the defect would form until it had moved the Fermi level.", "At a charge of +2 the defect can capture a hole from the valence-band top, which frees 5.72 eV. Its luminescence isn't settled, since its levels aren't, so these numbers are only for information. The atoms then move, by 4.1 amu^½ Å in mass-weighted distance, and give 1.51 eV to phonons, so the emission peaks at 4.20 eV. Of that relaxation, 0.75 eV is the correction for the cell's size, mostly for the ions' polarisation beyond it. The motion and its forces are only those within the cell. By the forces that set off that motion, the phonons' mean energy is 56 meV, and so the Huang–Rhys factor is 27. That makes the band 0.68 eV wide at half its height in the cold, and 0.77 eV at 300 K. The two states' parabolas cross 2.9 eV up, which is the classical barrier to capture without light. Any error in HSE06's gap passes into these energies.", "At a charge of +4, +2, +1, 0 and −2 at least one starting structure didn't settle, or rearranged the whole cell, and is left out. Where Hf has a partly filled d or f shell, its levels are less sure, since r²SCAN misplaces such a shell.", "These further numbers aren't settled. States at a charge of +4, +1 and −2 aren't counted, since the whole cell rearranged. If they are counted, then by r²SCAN's own states, at +4, +3, +2, +1, 0, −1 and −2, (+4/+3) lies 3.89 eV below the conduction-band bottom, (+2/+1) lies 1.96 eV below the conduction-band bottom, (+1/0) lies 1.83 eV below the conduction-band bottom and the uncounted state at a charge of −2 misses being stable by 1.35 eV. The formation energy in mid-gap is then −1.22 eV, under the conditions of growth that favour the defect most."], "on_the_method": {"known_error": "This sort of defect wasn't checked systematically, but donors' levels deeper than 0.1 eV were 0.4 eV from measured ones on average, and anion vacancies' 0.6 eV; formation energies were 0.5 eV off for Schottky and Frenkel pairs, nearly all in halides, and a like calculation of neutral oxygen vacancies was 0.8 eV off."}}, "run_times": {"this_property": ["Our DFT code, r²SCAN single point (20 atoms, 36 k-points): 10 s on 4 vCPUs (Intel Xeon).", "Our DFT code, HSE06 single point with band energies (20 atoms, 30 k-points, bands at 2 k-points): 86 s on 16 vCPUs (Intel Xeon).", "Our DFT code, r²SCAN single point with band energies (20 atoms, 72 k-points, bands at 4 k-points): 13 s on 4 vCPUs (Intel Xeon).", "Our DFT code, r²SCAN DFPT Γ-point phonons, permittivity and Born charges with their ground state (20 atoms, 36 k-points, further k-points of its own for the field's response): 45 s on 16 vCPUs (Intel Xeon).", "pydefect, finite-size charge corrections, 20 runs: 1 to 3 s each on 4 vCPUs (AMD EPYC), summing to 41 s.", "Its runs, timed or not, include those on the perfect crystal, and any on an element, but not those behind its hull of competing phases."]}}